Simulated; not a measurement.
{"formula": "Zr3Te4", "space_group": "C2/m", "property": "optical response and colour of a metal", "method": {"name": "r²SCAN+rVV10", "program": "dft", "known_error": "In our tests on 21 metals, its reflectance near 633 nm missed the measured one by 4 percentage points in the median, but by 19 to 28 in copper, TiN and AuAl₂, and in an earlier test by 38 in VN."}, "notes": ["The spectrum is that of independent particles, without local fields or spin–orbit coupling. The free electrons' damping isn't calculated, but taken as 0.1 eV. The transitions between bands are smeared by 0.1 eV, and their lifetimes, which would smooth peaks and dips, are left out.", "A reflectance is a flat surface's at normal incidence, and the colour is that of its mirror reflection in daylight. They and ε are means over polarisations. The film is free-standing and has that mean ε, and the sunlight is AM1.5G. The sphere is far smaller than the wavelength, and a value for a range is a mean over photon energy. The dip is the lowest clear local minimum from 390 to 750 nm, and its place is only rough.", "The lowest plasmon is taken as the first energy at which ε₁ rises through zero with an ε₂ under 2, or under 5 if that zero is sharp. The strongest peak of energy loss can lie far higher. Over 8 eV ε₁ often grazes zero, so the plasmon can be many eV wide, and another zero could have counted. Its energy hasn't been tested against measurement."], "caution": "The crystal's structure or ground state is in some doubt; see the notes after the results.", "values": {"unscreened_plasma_energy_of_free_electrons_eV": 2.15, "least_unscreened_plasma_energy_over_polarisations_eV": 1.36, "polarisation_of_plasmon_and_onset": "in the direction in which the crystal conducts best", "lowest_plasmon_eV": 17.91, "interband_onset_eV": null, "reflectance_percent": {"450 nm": 36, "550 nm": 33, "633 nm": 30, "650 nm": 30}, "permittivity_at_633_nm": {"ε1": 6.9, "ε2": 7.0}, "dip_in_reflectance": {"wavelength_nm": 680, "reflectance_percent": 29}, "interband_ε2": {"0.5 eV": 34, "0.75 eV": 38, "1 eV": 21, "1.25 eV": 11, "1.5 eV": 7.7, "2 eV": 7.1, "3 eV": 11, "5 eV": 10}, "colour_CIELAB": {"L*": 64, "a*": -1, "b*": -4, "C*": 4}, "sunlight_absorbed_by_an_opaque_piece_percent": 58, "daylight_through_a_10_nm_film_percent": 45, "width_of_hyperbolic_range_eV": 0.0, "absorption_of_a_small_sphere_in_water_um2_per_um3": {"400 to 700 nm": 12, "700 to 1350 nm": 10}, "mean_interband_ε2_from_800_to_2500_nm": 22}, "structure": {"cell": {"a": 15.134, "b": 3.926, "c": 7.294, "beta": 118.45}, "sites": [["Zr", "2a", 0, 0, 0], ["Zr", "4i", 0.2494, 0, 0.3022], ["Te", "4i", 0.1031, 0, 0.449], ["Te", "4i", 0.3643, 0, 0.0412]], "relaxed_in": "r²SCAN+rVV10", "starting_structure": "a guess, made by putting other elements into another crystal's structure, and relaxing or resizing it with learned potentials"}, "ground_state": {"method": "r²SCAN+rVV10", "program": "dft", "energy_above_hull_meV_per_atom": 14, "magnetic_order": "none"}, "notes_on_the_results": {"notes": ["The free electrons' plasma energy is 2.15 eV (2.6 along b, 2.3 at 51° from c and 1.4 at 23° from a). The plasmon is given for light polarised in the direction in which the crystal conducts best. That polarisation's ε₁ first rises through zero at 1.50 eV, but with an ε₂ of 6.5 that is too damped to count as a plasmon. The lowest zero that is sharp, or has little loss, is the plasmon at 17.91 eV.", "Up to 8 eV, the mean ε₂ of the transitions between bands has local peaks of 11 at 3.4 eV and 10 at 5.6 eV. For light polarised in the direction in which the crystal conducts best, the ε₂ of the transitions between bands is already over 1 at 0.3 eV, the lowest energy that is looked at, so no onset is given. A clear window, in which it stays under 1 just above the plasmon, is looked for only where the plasmon lies under 5 eV.", "At 633 nm, depending on the polarisation, the reflectance runs from 28 to 35%, a contrast of 7 points.", "Between 0.5 and 5 eV, a small sphere of it in water absorbs with its most prominent peak at 1.64 eV, where its cross-section for each volume is 14 μm² per μm³ and ε is −1.3 + 6.9i for the polarisation that absorbs most. By 5 eV that cross-section has risen further, to 37. The sphere's plasmon needs ε₁ near −3.5 and a small ε₂.", "From 0.3 eV, the lowest energy that is looked at, to 1.69 eV, ε₁ is negative for one polarisation and positive for another, and that is the widest of several such stretches. But to count as hyperbolic it has to be larger in size than ε₂ in both, and no such range is 0.05 eV wide. Within that stretch it comes nearest at 1.15 eV, where ε is −13 + 18i at 57° from c and 6.9 + 9.8i at 29° from a.", "The remaining notes are on the crystal's structure and ground state.", "Another structure of this formula, one built by analogy with a form of Hf₃Te₄, in space group P6_3/m, lies 13 meV per atom below the crystal."]}, "run_times": {"this_property": ["r²SCAN+rVV10 single point with independent-particle optics (7 atoms, 384 k-points, 68 empty bands): 14 min on 16 vCPUs (AMD EPYC)."]}}